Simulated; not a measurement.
{"material": "amorphous Al₄₁Hf₃₄Si₂₅ oxide", "nominal_atomic_percent": {"Al": 14.67, "Hf": 12.16, "O": 64.22, "Si": 8.94}, "how_its_cells_were_made": "The learned potential PET-MAD-S 1.6 cooled 6 melts of about 100 atoms (starting temperature 4100 to 4400 K) at 89 to 97 K/ps, with its pressure corrected to DFT's, to 45% of their starting temperature, and then to 300 K in a few ps. VASP, in r²SCAN+rVV10 without spin, then relaxed each glass's atoms and volume at 0 K. Springs kept the hot anions from pairing. So fast a quench leaves more disorder than a real glass has, and the composition may really crystallise or unmix.", "cell": "Number 2 of 6. One cell's values scatter about the glass's.", "atoms_in_the_cell": {"Al": 14, "Hf": 12, "O": 63, "Si": 9}, "structure": {"method": "A learned potential's quench, last relaxed in r²SCAN+rVV10 by our DFT code.", "cubic_cell_side_angstrom": 10.533, "positions_angstrom": {"Al": [[4.9, 3.98, 6.96], [7.99, 6.45, 9.46], [2.11, 4.31, 0.57], [0.4, 9.95, 10.24], [3.46, 9.53, 8.88], [0.5, 1.03, 5.88], [6.6, 0.24, 5.44], [5.54, 6.47, 6.88], [5.14, 0.84, 7.64], [8.46, 9.54, 10.21], [4.48, 1.51, 3.19], [2.4, 5.87, 7.57], [0.11, 6.76, 9.81], [7.91, 4.99, 5.54]], "Hf": [[1.82, 1.72, 9.01], [8.5, 1.89, 0.67], [0.61, 8.79, 7.33], [6.75, 3.86, 2.42], [8.75, 1.28, 7.86], [9.16, 2.18, 3.93], [10.03, 4.21, 7.51], [7.3, 10.16, 2.79], [5.81, 7.05, 3.67], [10.34, 7.96, 2.28], [1.6, 1.35, 2.31], [3.22, 4.43, 3.62]], "O": [[8.68, 4.01, 1.3], [3.7, 0.79, 8.68], [1.94, 1.76, 6.71], [6.94, 5.15, 9.68], [5.34, 9.55, 8.54], [10.45, 2.52, 8.58], [7.61, 6.7, 4.91], [0.84, 7.59, 4.13], [10.16, 8.45, 9.17], [4.56, 2.2, 6.58], [9.66, 2.25, 6.1], [10.26, 0.09, 7.24], [6.07, 8.65, 2.64], [1.32, 0.84, 0.32], [5.79, 0.56, 3.85], [7.34, 8.1, 10.01], [1.44, 6.92, 6.42], [7.88, 9.84, 8.44], [1.18, 9.64, 2.81], [4.15, 5.64, 7.6], [8.23, 0.56, 4.54], [3.48, 0.87, 1.97], [6.84, 1.11, 6.98], [1.82, 6.71, 9.06], [10.04, 1.84, 1.97], [1.52, 5.11, 4.32], [5.48, 3.3, 8.5], [7.91, 2.57, 9.29], [4.96, 3.24, 3.12], [9.74, 9.31, 0.97], [2.15, 3.44, 2.12], [3.06, 8.77, 7.23], [4.86, 10.29, 6.12], [4.94, 7.61, 5.71], [7.98, 3.86, 4.15], [3.45, 3.98, 5.64], [3.25, 8.93, 4.47], [1.14, 9.85, 5.52], [7.6, 1.88, 2.52], [1.45, 4.48, 7.37], [6.77, 7.28, 7.83], [0.58, 1.53, 4.17], [6.65, 5.78, 2.47], [9.55, 5.9, 8.65], [4.08, 6.13, 3.46], [1.19, 7.61, 0.69], [9.15, 6.6, 0.45], [7.08, 9.09, 5.38], [6.37, 3.03, 0.57], [9.85, 5.45, 5.63], [3.11, 5.76, 0.66], [7.48, 0.04, 0.82], [9.46, 0.52, 9.82], [9.55, 8.17, 6.16], [3.11, 1.81, 4.32], [6.02, 5.03, 5.98], [10.05, 5.98, 2.66], [3.6, 8.32, 10.17], [8.8, 8.63, 3.52], [8.13, 4.15, 7.05], [0.46, 4.98, 0.32], [2.53, 3.26, 9.82], [1.62, 9.89, 8.91]], "Si": [[1.67, 9.05, 4.23], [6.61, 3.59, 9.58], [9.68, 5.25, 1.28], [8.36, 8.17, 5.09], [6.71, 8.73, 8.59], [3.15, 2.37, 5.82], [4.01, 8.93, 5.92], [0.68, 6.18, 5.13], [2.62, 7.13, 10.52]]}}, "density": {"method": "The volume that VASP's r²SCAN+rVV10 gave after the learned potential's quench.", "known_error": "It was 4% from the measured density (root mean square) in 45 oxide glasses and dense films.", "g_per_cm3": 5.37}, "thermal_conductivity": {"method": "Calculated by the harmonic theory of Allen and Feldman, in r²SCAN+rVV10 without spin, by our plane-wave PAW DFT code. That relaxed the cell's atoms again at its volume, to 0.003 eV/Å, and found its force constants by perturbation theory, at 500 eV and Γ. They were interpolated to 4×4×4 wavevectors, with the long-ranged forces of the Born charges. A mode's diffusivity sums its couplings to the others by the heat flux, and we gave that sum's delta function a Gaussian's standard deviation of 1.4 meV, which is four spacings of the lower half of the modes. The modes have Bose–Einstein statistics, and the structure is frozen at every temperature. Anharmonicity, the long free paths of sound waves, any electrons' heat and a film's interfaces are left out.", "known_error": "It usually reads low, and it failed its check on films. For about 55 bulk oxide glasses at room temperature, it gave a median 0.8 of the measured value, and 0.65 to 1.1 for eight in ten. About a quarter of those were measured as diffusivities, which we multiplied by our own heat capacities. For 19 oxide and nitride films the median was 0.8 too, but that range was 0.5 to 1.6, and it predicted the changes between one laboratory's films no better than assuming none. In–Zn and In–Ga–Zn oxides read 0.45 to 0.75, and no oxide of Hf or Zr could be checked. Other temperatures are nearly unchecked, and the cold values can be much lower still, as Si₃N₄'s was at 100 K.", "at_300_k_w_per_m_k": 0.792, "along_x_y_and_z_at_300_k_w_per_m_k": [0.873, 0.822, 0.682], "by_temperature_w_per_m_k": {"100 K": 0.345, "150 K": 0.503, "200 K": 0.627, "250 K": 0.721, "300 K": 0.792, "400 K": 0.887, "500 K": 0.942, "600 K": 0.977}}, "dielectric_response": {"method": "Perturbation theory in r²SCAN+rVV10 by our DFT code, on a shifted 2×2×2 mesh, with the ions' part from the harmonic modes at Γ. One soft mode can dominate that part in a cell.", "known_error": "These weren't themselves checked against measurements. In 356 oxide cells both constants were a median 2% above those of a method in VASP, whose static constant erred by about 25% against measured oxides. That one was 1.6 to 1.8 times too high for five of nine films with much La or Zr, and only 0.4 to 0.6 of the four highest measured constants, those of Nb₂O₅, SrTa₂O₆, LaLuO₃ and a bismuth borate.", "electronic_dielectric_constant": 3.22, "static_dielectric_constant": 11.6, "mean_born_charges_e": {"Al": 2.89, "Hf": 4.67, "O": -2.01, "Si": 3.31}}, "run_times": ["r²SCAN+rVV10 relaxation, perturbation theory with a field and Allen–Feldman sums in our DFT code (98 atoms): 455 s on 16 vCPUs (AMD EPYC)."]}